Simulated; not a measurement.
{"formula": "HfB12", "space_group": "Fm-3m", "property": "electron–phonon coupling and superconductivity", "method": {"name": "Harmonic phonons and their coupling to the electrons by linear response in PBEsol, with spin–orbit coupling, and then the isotropic Eliashberg equations, with an assumed μ* of 0.13, the conventional value (arXiv:cond-mat/9604124), which we take at the phonons' root mean square energy", "program": "dft", "known_error": "In our tests on 11 heavy superconductors it gave 0.4 to 3.4 times the measured transition temperatures, and typically 0.8 times."}, "notes": ["The mesh of phonons stands for a supercell 16 Å wide. The electrons' smearing of 0.4 eV, with which the phonons were calculated, can hide a weak charge-density wave. For the sums over the Fermi surface, the phonons and their coupling were interpolated onto a much denser mesh.", "Our own script gets the gap at 0 K, which is Δ and not 2Δ, from the isotropic transition by Mitrović's fit, the coherence length from that gap, and the penetration depth from λ and the plasma energy, as means over directions for a crystal without defects.", "It's in PBEsol since we don't run r²SCAN's linear response with spin–orbit coupling."], "caution": "Some of these results are doubtful; see the notes after them.", "values": {"electron_phonon_coupling_lambda": 0.69, "lambda_by_the_element_that_moves": {"Hf": 0.43, "B": 0.26}, "three_lowest_branches_share_of_lambda_percent": 62, "most_strongly_coupled_share_of_the_zone_that_gives_half_of_lambda_percent": 37, "superconducting_temperature_K": 3.7, "superconducting_temperature_at_other_mu_star_K": {"0.10": 5.1, "0.16": 2.6}, "superconducting_temperature_anisotropic_K": 3.6, "superconducting_temperature_by_mcmillans_formula_K": 4.8, "superconducting_temperature_by_allen_and_dynes_formula_K": 5.0, "superconducting_gap_meV": 0.58, "gap_spread_percent": 10, "london_penetration_depth_nm": 39, "coherence_length_nm": 250, "sommerfeld_coefficient_with_phonon_enhancement_mJ_per_K2_per_mol_of_formula_units": 5.0, "states_of_both_spins_at_fermi_level_per_eV_per_atom": 0.1, "plasma_energy_eV": 6.6, "root_mean_square_fermi_speed_1e6_m_per_s": 1.15, "coupling_weighted_logarithmic_mean_phonon_energy_meV": 16, "coupling_weighted_root_mean_square_phonon_energy_meV": 42, "lambda_times_mean_square_phonon_energy_meV2": 1200, "phonon_energy_below_which_half_of_lambda_lies_meV": 10, "highest_phonon_energy_meV": 140}, "structure": {"cell": {"a": 7.373}, "sites": [["Hf", "4a", 0, 0, 0], ["B", "48i", 0.5, 0.1698, 0.1698]], "relaxed_in": "r²SCAN", "starting_structure": "a calculated one from the Materials Project"}, "ground_state": {"method": "r²SCAN", "program": "dft", "energy_above_hull_meV_per_atom": 52, "magnetic_order": "none"}, "notes_on_the_results": {"notes": ["Those differ slightly, which adds to the error of any difference between the runs, and can by itself fail a check.", "The values aren't for the structure given, but for the one to which it relaxes again in PBEsol without spin–orbit coupling, where its volume is 1.0% smaller.", "The anisotropic transition temperature is from equations that let the gap vary over the Fermi surface, and follow the density of states away from the Fermi level. At a quarter of that temperature, the middle 90% of the states at the Fermi level have gaps of 0.53 to 0.59 meV, a spread of 10% of their mean.", "With an eighth of the points on the mesh for the Fermi surface, λ comes out 1% lower, and the transition within 0.1 K. The full mesh's density of states is within 3% of the converged one. There were 2 runs, in which the phonons' mesh, the k-points and the Fermi surface's mesh stood for supercells of the following widths. At 13, 38 and 102 Å, the softest phonons depended much on their interpolation, and λ was 0.71. The run at 16, 31 and 94 Å gave this result. At q = (0.5, 0.5, 0.5) in the reciprocal axes of the cell that is given, where a distortion would double the primitive cell, the phonons are merely interpolated, so an instability there could be missed."]}, "run_times": {"this_property": ["PBEsol single point, 2 runs (13 atoms): 3 s (5×5×5 k-mesh) and 7 s (1,024 k-points) on 4 vCPUs.", "PBEsol relaxation (13 atoms, 7×7×7 k-mesh, 6 steps): 9 s on 4 vCPUs (Intel Xeon).", "PBEsol+SOC DFPT electron–phonon coupling with its ground state, Boltzmann resistivity and Eliashberg equations (13 atoms, 432 k-points, 16-point q-mesh, 8,192-point fine k- and q-mesh): 8.7 h on 60 vCPUs (Intel Xeon).", "PBEsol+SOC DFPT electron–phonon coupling with its ground state, Boltzmann resistivity and Eliashberg equations (13 atoms, 6×6×6 k-mesh, 3×3×3 q-mesh, 18×18×18 fine k- and q-mesh): 11 min on 60 vCPUs (Intel Xeon).", "Together these used 530 vCPU-hours."]}}